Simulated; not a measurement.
{"formula": "Rb2SrP4O12", "space_group": "I-4", "property": "Bader charges", "method": {"name": "r²SCAN, with Bader's analysis of the density", "program": "our DFT code", "known_error": "In our tests on over 100 crystals, our DFT code's and VASP's mean charges of an element differed by 0.01 e in the median, and by about 0.3 e at most, in perchlorates, where our DFT code's match a calculation with all the electrons."}, "notes": ["Sites are numbered by element in the order of the structure's list, and are given only where an element's atoms differ by 0.05 e or more.", "A Bader charge is not an oxidation state: in a salt it's usually smaller, and in an alloy it also counts how the atoms share the space.", "Our own script averages the atoms' charges, and gives any maximum of the density on a bond between two like atoms of a non-metal or metalloid to those atoms.", "The remaining notes are on the crystal's structure and ground state.", "The gap in r²SCAN is typically 20 to 30% too narrow, by our tests."], "structure": {"cell": {"a": 7.609, "c": 10.291}, "sites": [["Rb", "4e", 0, 0, 0.1731], ["Sr", "2c", 0, 0.5, 0.25], ["P", "8g", 0.1583, 0.2128, 0.5302], ["O", "8g", 0.048, 0.8099, 0.5662], ["O", "8g", 0.1252, 0.6864, 0.0471], ["O", "8g", 0.1851, 0.7471, 0.3447]], "relaxed_in": "r²SCAN", "starting_structure": "a calculated one from the Materials Project"}, "values": {"mean_charges_e": {"Rb": 0.9, "Sr": 1.73, "P": 3.85, "O": -1.58}, "charges_of_unlike_sites_e": {"O1": -1.61, "O2": -1.56, "O3": -1.56}, "mean_basin_volumes_Å3": {"Rb": 25.0, "Sr": 16.7, "P": 3.0, "O": 16.8}}, "ground_state": {"method": "r²SCAN", "program": "our DFT code", "energy_above_hull_meV_per_atom": 0, "magnetic_order": "none"}, "notes_on_the_results": {"notes": ["The basins leave out 6% of the cell, where the density is under 0.001 electrons per bohr³."]}, "run_times": {"this_property": ["Our DFT code, r²SCAN single point with Bader charges (19 atoms, 5×5×5 k-mesh): 59 s on 4 vCPUs (Intel Xeon)."]}}